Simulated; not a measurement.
{"formula": "NaPtI4", "space_group": "C2/m", "property": "effective masses", "method": {"name": "r²SCAN+rVV10 without spin–orbit coupling or phonons, as the bare bands' conductivity masses, averaged over each edge's carriers at 300 K", "program": "The DFT code and BoltzTraP2 26.3.1", "known_error": "Our tests don't cover masses that fail their checks, or that are from a gap under 0.1 eV."}, "notes": ["Carrier masses, by BoltzTraP2 on the DFT code's bands in r²SCAN+rVV10 without spin–orbit coupling, whose gap is 0.08 eV. They are averaged over the carriers in all of a band edge's valleys at 300 K, with one relaxation time. The figures in these notes are only a guide, and aren't given as values.", "Values are capped at 50 mₑ. A heavier mass is only rough, and the interpolation's noise can make it far too light.", "The remaining notes are on the crystal's structure and ground state.", "Without a U, the gap in r²SCAN+rVV10 of a compound with moments on an open d shell can be several times too narrow.", "The magnetic orders were compared without spin–orbit coupling, which is strong on Pt, and can change which is lowest.", "r²SCAN+rVV10 can choose the wrong magnetic order, or give one to a crystal that really has none."], "caution": "Some of these results are doubtful; see the notes after them.", "structure": {"cell": {"a": 13.13, "b": 4.189, "c": 7.609, "beta": 106.83}, "sites": [["Na", "2a", 0, 0, 0], ["Pt", "2d", 0, 0.5, 0.5], ["I", "4i", 0.1233, 0, 0.4208], ["I", "4i", 0.3712, 0, 0.1567]], "relaxed_in": "r²SCAN+rVV10", "starting_structure": "a calculated one from the Alexandria database"}, "values": {"electron_mass_mₑ": null, "hole_mass_mₑ": null}, "ground_state": {"method": "r²SCAN+rVV10", "program": "dft", "energy_above_hull_meV_per_atom": 85, "magnetic_order": "antiferromagnetic"}, "notes_on_the_results": {"notes": ["Electrons: 0.64 mₑ at 5° from a, 1.13 along b and 2.24 at 5° from the normal to the ab plane, with a harmonic mean of 1.04. Within the layers the mass runs from 1.13 mₑ along b to 1.66 along c, with a harmonic mean of 1.35. Their density-of-states mass, with all bands and valleys, is 1.20 mₑ. At the edge's own wavevector, the next band of its spin lies 0.47 eV higher. Among the states within 0.1 eV of the edge, that vertical distance falls to about 0.23 eV.", "Holes: 0.34 mₑ along b, 1.17 along a and 750 normal to the ab plane, with a harmonic mean of 0.78. Within the layers the mass runs from 0.34 mₑ along b to 13.7 along c, with a harmonic mean of 0.65. Their density-of-states mass, with all bands and valleys, is 1.98 mₑ. At the edge's own wavevector, the next band of its spin lies 0.88 eV lower. Among the states within 0.1 eV of the edge, that vertical distance falls to about 0.68 eV.", "The magnetic cell is twice as large as the crystal's primitive cell. That folds the bands, so the next band can be the same one, brought from another wavevector.", "With a gap under 0.1 eV the masses are unsure, since a slight error in the levels could close it, or change a light mass greatly."]}, "run_times": {"this_property": ["r²SCAN+rVV10 single point with band energies, 6 runs (12 atoms, 270 k-points, spin-polarised): from 57 s (bands at 175 k-points) to 99 s (bands at 286 k-points) on 16 vCPUs (Intel Xeon), summing to 7.6 min.", "BoltzTraP2, band interpolation and Boltzmann transport (12 atoms, 8 bands, 730 irreducible k-points): 30 s on 4 vCPUs (AMD EPYC).", "Together these used 2.1 vCPU-hours."]}}